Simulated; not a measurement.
{"formula": "WAl12", "space_group": "Im-3", "property": "relaxed structure and formation energy", "method": {"name": "r²SCAN", "program": "dft", "known_error": "On alloys and other crystals with few anions or none in our tests, it missed measured formation enthalpies by 0.05 eV per atom and volumes by 1.5% on average."}, "notes": ["A learned potential took the relaxation's first steps, and DFT finished it. No distortion of lower symmetry was looked for, except any that an order of spins or orbitals brings, so the crystal may be unstable against one.", "The values with spin–orbit coupling rest on a further run, with no atom moved. All the others leave it out.", "The hull is built from a list of measured and predicted phases of these elements, in the same method. Most of those were relaxed by a learned potential and then loosely by DFT, which in a few left the potential's cell as it was.", "In our tests the cohesive energies of 22 transition metals missed by 0.4 eV per atom on average, and a compound carries its elements' errors in proportion.", "The states at the Fermi level are averaged over about 0.1 eV.", "The formation energy is relative to bcc W and fcc Al.", "Our list of phases has no other structure of this formula, so none was compared."], "structure": {"cell": {"a": 7.539}, "sites": [["W", "2a", 0, 0, 0], ["Al", "24g", 0, 0.1869, 0.3075]], "relaxed_in": "r²SCAN", "before_relaxation": {"source": "a calculated one from the Materials Project", "space_group": "Im-3", "cell": {"a": 7.531}, "sites": [["W", "2a", 0, 0, 0], ["Al", "24g", 0, 0.1869, 0.3076]]}}, "values": {"formation_energy_eV_per_atom": -0.066, "energy_above_hull_meV_per_atom": 17, "cohesive_energy_eV_per_atom": 3.99, "band_gap_eV": 0.0, "states_at_fermi_level_per_eV_per_atom": 0.27, "unenhanced_sommerfeld_coefficient_mJ_per_K2_per_mol_of_atoms": 0.63, "density_g_per_cm3": 3.93, "volume_Å3_per_atom": 16.48, "magnetic_order": "none", "formation_energy_with_spin_orbit_eV_per_atom": -0.061, "band_gap_with_spin_orbit_eV": 0.0, "states_at_fermi_level_with_spin_orbit_per_eV_per_atom": 0.27, "dimensions_of_bonding": 3, "is_polar": false, "nearest_neighbours_Å": {"W–Al": 2.71}, "neighbours": {"W": "12 Al at 2.71 Å [icosahedron]", "Al": "1 W at 2.71 Å and 10 Al at 2.77 to 2.90 Å"}, "lowest_mixture_of_other_formulas": [{"formula": "Al", "share_of_atoms": 0.538}, {"formula": "WAl5", "space_group": "P6_322", "share_of_atoms": 0.462, "formation_energy_eV_per_atom": -0.18, "structure_is_from": "the Materials Project"}], "energy_above_that_mixture_meV_per_atom": 17}, "measured": ["Measured: density 3.869 g/cm³ (X-ray).", "Measured: density 3.88 g/cm³ (cubic)."], "notes_on_the_results": {"notes": ["The relaxed crystal is itself among the listed phases, one from the Materials Project, and the Materials Project or the COD lists a sample in its space group.", "No lower state came from starting with parallel or opposed spins."]}, "run_times": {"relaxation_and_ground_state": ["r²SCAN single point, 5 runs (13 atoms): from 2 s (6×6×6 k-mesh, light settings) to 10 s (4×4×4 k-mesh, spin-polarised) on 4 vCPUs, summing to 32 s.", "r²SCAN single point, 2 runs (26 atoms, 108 k-points, spin-polarised, light settings): 17 to 27 s each on 16 vCPUs (AMD EPYC).", "r²SCAN relaxation (13 atoms, 6×6×6 k-mesh, 4 steps): 15 s on 16 vCPUs (AMD EPYC).", "r²SCAN single point with band energies (13 atoms, 6×6×6 k-mesh, bands at 64 k-points): 3 s on 16 vCPUs (AMD EPYC).", "r²SCAN single point with density of states (13 atoms, 5×5×5 k-mesh, 10×10×10 k-mesh for the density of states): 4 s on 4 vCPUs (AMD EPYC).", "r²SCAN+SOC single point with density of states (13 atoms, 5×5×5 k-mesh, 10×10×10 k-mesh for the density of states): 15 s on 16 vCPUs (AMD EPYC).", "Together these used 23 vCPU-minutes."]}}